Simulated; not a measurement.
{"formula": "Sr2PdSn6", "space_group": "Amm2", "property": "Bader charges", "method": {"name": "r²SCAN, with Bader's analysis of the density", "program": "our DFT code", "known_error": "In our tests on over 100 crystals, our DFT code's and VASP's mean charges of an element differed by 0.01 e in the median, and by about 0.3 e at most, in perchlorates, where our DFT code's match a calculation with all the electrons."}, "notes": ["Sites are numbered by element in the order of the structure's list, and are given only where an element's atoms differ by 0.05 e or more.", "A Bader charge is not an oxidation state: in a salt it's usually smaller, and in an alloy it also counts how the atoms share the space.", "Our own script averages the atoms' charges, and gives any maximum of the density on a bond between two like atoms of a non-metal or metalloid to those atoms.", "Electrons between the atoms, as in an electride, count as an atom's unless the density has a maximum there.", "The values leave out spin–orbit coupling.", "The remaining notes are on the crystal's structure and ground state.", "r²SCAN puts grey tin, the reference for Sn, about 0.1 eV per atom too far below white tin, the metal (against the real difference in Mehl et al., arXiv:2010.07168). So a metal's formation energy can be about 0.1 eV too high for each Sn atom, as our fit to measured intermetallics also finds, with a wide scatter. That changes its energy above the hull only where elemental Sn is a competing phase."], "values": {"mean_charges_e": {"Sr": 1.38, "Pd": -0.95, "Sn": -0.3}, "charges_of_unlike_sites_e": {"Sn1": 0.06, "Sn2": -0.22, "Sn3": 0.09, "Sn4": -0.25, "Sn5": -0.65, "Sn6": -0.85}, "mean_basin_volumes_Å3": {"Sr": 20.5, "Pd": 24.2, "Sn": 32.5}}, "structure": {"cell": {"a": 4.566, "b": 4.495, "c": 25.368}, "sites": [["Sr", "2a", 0, 0, 0], ["Sr", "2a", 0, 0, 0.3319], ["Pd", "2b", 0.5, 0, 0.5538], ["Sn", "2a", 0, 0, 0.6107], ["Sn", "2a", 0, 0, 0.7238], ["Sn", "2b", 0.5, 0, 0.1119], ["Sn", "2b", 0.5, 0, 0.2252], ["Sn", "2b", 0.5, 0, 0.4491], ["Sn", "2b", 0.5, 0, 0.8808]], "relaxed_in": "r²SCAN", "starting_structure": "a calculated one from the Alexandria database"}, "ground_state": {"method": "r²SCAN", "program": "our DFT code", "energy_above_hull_meV_per_atom": 45, "magnetic_order": "none"}, "run_times": {"this_property": ["Our DFT code, r²SCAN single point with Bader charges (9 atoms, 432 k-points): 1.7 min on 4 vCPUs (Intel Xeon)."]}}